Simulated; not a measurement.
{"formula": "C7H6CuN5", "space_group": "P2_1", "property": "relaxed structure and formation energy", "method": {"name": "r²SCAN+rVV10", "program": "dft", "known_error": "On molecular and organic crystals with hydrogen in our tests, none with a Hubbard U, it put 14 formation energies 0.1 eV per atom below their measured enthalpies, and made volumes 5% too small, on average. Its competing phases and elements may have used one too. Put on one zero, their energies agreed within 0.13 meV per atom in nine of ten, but about one magnetic run in fifty ended in another state."}, "notes": ["The hull is built from a list of measured and predicted phases of these elements, in the same method. Most of those were relaxed by a learned potential and then loosely by DFT, which in a few left the potential's cell as it was.", "In our tests the cohesive energies of 22 transition metals missed by 0.4 eV per atom on average, and a compound carries its elements' errors in proportion.", "The formation energy leaves out zero-point energy, which matters with so much hydrogen.", "An organic compound can lie far above the hull and still keep, since its bonds change only over high barriers.", "The groups are judged by their atoms' distances, and leave out bonds to metals.", "A label such as C1 counts that element's sites, in the structure's order.", "The formation energy is relative to fcc Cu, graphite, N₂ molecules and H₂ molecules.", "Our list of phases has no other structure of this formula, so none was compared.", "The gap in r²SCAN+rVV10 is typically 20 to 30% too narrow, by our tests."], "values": {"formation_energy_eV_per_atom": 0.074, "energy_above_hull_meV_per_atom": 249, "cohesive_energy_eV_per_atom": 4.98, "band_gap_eV": 1.95, "gap_is_direct": false, "least_direct_gap_eV": 1.96, "density_g_per_cm3": 1.93, "volume_Å3_per_atom": 10.14, "magnetic_order": "none", "covalent_groups_of_non_metals_per_formula_unit": {"C7H6N5": 1}, "dimensions_of_bonding": 2, "is_polar": true, "nearest_neighbours_Å": {"C–H": 1.08, "N–N": 1.32, "C–N": 1.33, "C–C": 1.39, "Cu–N": 1.96}, "neighbours": {"Cu": "4 N (1 at 1.96, 2 at 1.98 and 1 at 2.04 Å) [CuN₄ tetrahedron, angles 99 to 125°]", "C1": "2 N at 1.33 and 1.34 Å (111° apart) and 1 C at 1.50 Å", "C2": "2 H at 1.09 and 1.10 Å (107° apart) and 2 C at 1.50 Å (C–C–C 111°)", "C3 and C5": "1 H at 1.08 Å and 2 C at 1.39 Å (C–C–C 119°)", "C4": "3 C (2 at 1.39 and 1 at 1.50 Å)", "C6 and C7": "1 H at 1.09 Å, 1 N at 1.34 Å and 1 C at 1.39 Å (N–C–C 122 to 123°)", "N1 and N2": "2 N at 1.32 to 1.34 Å (109 to 110° apart) and 1 Cu at 1.96 to 1.98 Å", "N3": "1 C at 1.34 Å, 1 N at 1.34 Å (C–N–N 105°) and 1 Cu at 1.98 Å", "N4": "1 C at 1.33 Å and 1 N at 1.34 Å (C–N–N 105°)", "N5": "2 C at 1.34 Å (118° apart) and 1 Cu at 2.04 Å", "H1, H2, H3, H4, H5 and H6": "1 C at 1.08 to 1.10 Å"}, "shortest_distances_of_other_pairs_Å": {"Cu–Cu": 3.57}, "lowest_mixture_of_other_formulas": [{"formula": "C3H6N6", "space_group": "P2_1/c", "share_of_atoms": 0.592, "formation_energy_eV_per_atom": -0.23}, {"formula": "C", "share_of_atoms": 0.25}, {"formula": "NH3", "space_group": "P2_13", "share_of_atoms": 0.105, "formation_energy_eV_per_atom": -0.365, "structure_is_from": "the Materials Project"}, {"formula": "Cu", "share_of_atoms": 0.053}], "energy_above_that_mixture_meV_per_atom": 249}, "measured": ["Measured at 298 K: a = 8.382 Å, b = 5.720 Å, c = 9.338 Å and β = 115.15° (Tang et al., Inorganic chemistry, 2015; COD 4342845). The relaxed volume is 4.9% smaller. In the measured cell, the relaxed fractional coordinates put every atom but H within 0.08 Å of its measured place, and every H within 0.25 Å. A measured place of H is often rough, above all where it was found with X-rays, which hardly see H and put it too near the atom that it is bonded to.", "Measured: volume 10.66 Å³/atom (298 K, diffraction).", "Measured: volume 10.65 Å³/atom (298 K, diffraction)."], "structure": {"cell": {"a": 8.16, "b": 5.652, "c": 9.114, "beta": 113.54}, "sites": [["Cu", "2a", 0.0972, -0.0012, 0.1234], ["C", "2a", 0.1362, 0.3937, 0.3583], ["C", "2a", 0.2096, 0.2421, 0.5048], ["C", "2a", 0.2668, 0.5325, 0.7291], ["C", "2a", 0.3336, 0.3814, 0.6456], ["C", "2a", 0.3837, 0.6749, 0.8492], ["C", "2a", 0.4349, 0.1603, 0.116], ["C", "2a", 0.4825, 0.8738, 0.3086], ["N", "2a", 0.0161, 0.5008, 0.1136], ["N", "2a", 0.0572, 0.6921, 0.2048], ["N", "2a", 0.0653, 0.3092, 0.2084], ["N", "2a", 0.1324, 0.6296, 0.3592], ["N", "2a", 0.3679, 0.0089, 0.1914], ["H", "2a", 0.0984, 0.1742, 0.5311], ["H", "2a", 0.1248, 0.5375, 0.7011], ["H", "2a", 0.2759, 0.0885, 0.4801], ["H", "2a", 0.3348, 0.7943, 0.9156], ["H", "2a", 0.3379, 0.2691, 0.0237], ["H", "2a", 0.4229, 0.756, 0.3679]], "relaxed_in": "r²SCAN+rVV10", "before_relaxation": {"source": "a measured one from the Crystallography Open Database", "space_group": "P2_1", "cell": {"a": 8.382, "b": 5.72, "c": 9.338, "beta": 115.15}, "sites": [["Cu", "2a", 0.093, 0, 0.1238], ["C", "2a", 0.1376, 0.3962, 0.3586], ["C", "2a", 0.2086, 0.2474, 0.5045], ["C", "2a", 0.2724, 0.5264, 0.7296], ["C", "2a", 0.3333, 0.3838, 0.6445], ["C", "2a", 0.3899, 0.663, 0.8512], ["C", "2a", 0.4331, 0.1507, 0.1157], ["C", "2a", 0.4866, 0.877, 0.3088], ["N", "2a", 0.0206, 0.5008, 0.1167], ["N", "2a", 0.0606, 0.6887, 0.205], ["N", "2a", 0.0684, 0.311, 0.2114], ["N", "2a", 0.1328, 0.6286, 0.3584], ["N", "2a", 0.3703, 0.0089, 0.1914], ["H", "2a", 0.1117, 0.1901, 0.5256], ["H", "2a", 0.1527, 0.5309, 0.7053], ["H", "2a", 0.2694, 0.1134, 0.4876], ["H", "2a", 0.3507, 0.7607, 0.9092], ["H", "2a", 0.3547, 0.2463, 0.0365], ["H", "2a", 0.4432, 0.7754, 0.3615]]}}, "notes_on_the_results": {"notes": ["DFT reaches this structure both by itself and after a learned potential has taken the relaxation's first steps. No distortion of lower symmetry was looked for, except any that an order of spins or orbitals brings, so the crystal may be unstable against one.", "The strongest bonds, judged by their lengths, form layers, and the shortest contact between those is H–H at 2.31 Å. Between atoms other than H it is C–N at 3.37 Å.", "No moments survive from a start with parallel spins.", "The band gap is indirect, from a point near k = (0.08, 0.39, 0.08) to a point near k = (0.5, 0.4, −0.5). The least direct gap lies at a point near k = (0.5, 0.39, −0.5). Here k is in the reciprocal axes of the conventional cell."]}, "run_times": {"relaxation_and_ground_state": ["The learned potential PET-MAD, first guess at the structure, which DFT may not use (38 atoms): 17 s on 4 vCPUs (AMD EPYC).", "r²SCAN+rVV10 single point, 2 runs (38 atoms, 24 k-points, spin-polarised): 14 to 18 s each on 16 vCPUs (AMD EPYC).", "r²SCAN+rVV10 relaxation, 4 runs (38 atoms): from 9 s (24 k-points, 2 steps) to 43 s (24 k-points, 16 steps) on 16 vCPUs (AMD EPYC), summing to 94 s.", "r²SCAN+rVV10 single point with band energies, 3 runs (38 atoms, 24 k-points): from 10 s (bands at 10 k-points) to 22 s (bands at 72 k-points) on 16 vCPUs (AMD EPYC), summing to 47 s.", "Together these used 47 vCPU-minutes."]}}